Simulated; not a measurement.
{"formula": "Bi2FeAlO6", "space_group": "R3", "property": "magnetic ordering temperature, exchange couplings and magnons", "method": {"name": "r²SCAN+U (U = 2.5 eV on Fe) fit to collinear orders' energies, with a classical Monte Carlo", "program": "The DFT code and UppASD 6.0.2", "known_error": "On oxides and fluorides with a U it was mostly too low, and came within a quarter of the measured ordering temperature for 7 of 9 in our first test but only 1 of 11 in a second, where it gave 0.1 to 2 times the measured one, and it was far too high for a ferromagnetic iodide."}, "notes": ["These values belong to the calculated collinear order, which may well not be the real one, and another order would have others.", "The couplings are from the energies of collinear orders, with the relaxed crystal held. 12 runs were made, in cells of up to 40 atoms. The k-meshes have 24 to 49 points.", "The model leaves out anisotropy, which can hold a collinear order against a small gain.", "The Curie–Weiss temperature is much rougher than an ordering temperature, and can have the wrong sign where couplings compete.", "A coupling's neighbours are the number of such pairs that an atom of its first site has, on average.", "With the same couplings, quantum spins S would have mean-field and Curie–Weiss temperatures (S + 1)/S times as large as these classical ones.", "With a U the couplings and magnons may still be too strong. Classical spins order too low, which can hide that in the temperature.", "The values leave out spin–orbit coupling.", "The remaining notes are on the crystal's structure and ground state.", "In our tests on oxides, the gap in r²SCAN with a U missed measured ones by 0.5 eV on average, and was about as often too wide as too narrow.", "r²SCAN+U can choose the wrong magnetic order, or give one to a crystal that really has none."], "caution": "Some of these results are doubtful; see the notes after them.", "values": {"neel_temperature_K": null, "mean_field_temperature_K": null, "curie_weiss_temperature_K": -61, "model_keeps_the_order": false, "magnon_bandwidth_meV": null, "mean_spins_with_what_they_induce_μB": {"Fe": 5.0}, "chief_couplings": [{"pair": "Fe–Fe", "distance_Å": 5.49, "neighbours": 6, "spins": "67% opposed", "J_meV": -1.73}, {"pair": "Fe–Fe", "distance_Å": 5.55, "neighbours": 6, "spins": "67% opposed", "J_meV": -0.91}, {"pair": "Fe–Fe", "distance_Å": 7.8, "neighbours": 6, "spins": "parallel", "J_meV": 0.02}]}, "structure": {"cell": {"a": 5.488, "c": 13.665}, "sites": [["Bi", "3a", 0, 0, 0], ["Bi", "3a", 0, 0, 0.4974], ["Fe", "3a", 0, 0, 0.2234], ["Al", "3a", 0, 0, 0.7188], ["O", "9b", 0.1143, 0.7755, 0.7861], ["O", "9b", 0.124, 0.3573, 0.2907]], "relaxed_in": "r²SCAN+U (U = 2.5 eV on Fe)", "starting_structure": "a calculated one from the Open Quantum Materials Database"}, "ground_state": {"method": "r²SCAN+U", "program": "dft", "energy_above_hull_meV_per_atom": 45, "magnetic_order": "antiferromagnetic"}, "notes_on_the_results": {"notes": ["They are fitted to E = −Σ J e·e over pairs of unit vectors, so a positive J favours parallel spins. There are 3 couplings, out to 7.8 Å, which take in those of longer bonds. The fit misses the energies by 0.02 meV per spin, where those energies span 11 meV per spin.", "All of one atom's couplings add up to: Fe +5.38 meV. In such a sum each counts as positive where it favours this order. In the model, parallel spins lie 11 meV per spin above this order, with the structure held.", "Cooled in UppASD, the model ends in a spiral or canted state, 0.17 meV per spin below this order. That gain is 5.9% of the cooled state's energy. In that state the Fe–Fe pairs at 5.49 Å that are parallel in this order have a mean cosine of −0.77, and the Fe–Fe pairs at 5.49 Å that are opposed in this order have a mean cosine of −0.30.", "In a classical Monte Carlo (UppASD) the cooled state orders at 7.2 K, against 22 K in mean field. Since that state isn't the collinear order that was calculated, neither of its temperatures is given as a value. In one direction the order has next to no stiffness, so the Monte Carlo's figure depends much on the shape of the sample that was simulated, and isn't given as a value."]}, "run_times": {"this_property": ["r²SCAN+U single point, 10 runs (spin-polarised): from 13 s (20 atoms, 48 k-points) to 38 s (40 atoms, 24 k-points) on 16 vCPUs (AMD EPYC), summing to 4.0 min.", "r²SCAN+U single point, 2 runs (20 atoms, 49 k-points, spin-polarised): 16 to 19 s each on 4 vCPUs (AMD EPYC).", "UppASD, classical Heisenberg Monte Carlo temperature scan with the model's ground state (2 spins and 18 couplings per cell, supercells of some thousands of spins): 27 s on 16 vCPUs (Intel Xeon).", "Together these used 73 vCPU-minutes."]}}